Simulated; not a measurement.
{"formula": "Ba3AlSn3", "space_group": "C2/m", "property": "Bader charges", "method": {"name": "r²SCAN, with Bader's analysis of the density", "program": "our DFT code", "known_error": "In our tests on over 100 crystals, our DFT code's and VASP's mean charges of an element differed by 0.01 e in the median, and by about 0.3 e at most, in perchlorates, where our DFT code's match a calculation with all the electrons."}, "notes": ["Sites are numbered by element in the order of the structure's list, and are given only where an element's atoms differ by 0.05 e or more.", "A Bader charge is not an oxidation state: in a salt it's usually smaller, and in an alloy it also counts how the atoms share the space.", "Our own script averages the atoms' charges, and gives any maximum of the density on a bond between two like atoms of a non-metal or metalloid to those atoms.", "Electrons between the atoms, as in an electride, count as an atom's unless the density has a maximum there.", "The values leave out spin–orbit coupling."], "values": {"mean_charges_e": {"Ba": 1.18, "Al": 0.45, "Sn": -1.33}, "charges_of_unlike_sites_e": {"Sn1": -1.4, "Sn2": -1.18, "Sn3": -1.4}, "mean_basin_volumes_Å3": {"Ba": 31.9, "Al": 21.7, "Sn": 44.9}}, "structure": {"cell": {"a": 12.951, "b": 5.103, "c": 16.239, "beta": 110.1}, "sites": [["Ba", "4i", 0.0215, 0, 0.3901], ["Ba", "4i", 0.1021, 0, 0.9209], ["Ba", "4i", 0.2357, 0, 0.2313], ["Al", "4i", 0.2792, 0, 0.6062], ["Sn", "4i", 0.3275, 0, 0.4512], ["Sn", "4i", 0.3962, 0, 0.9224], ["Sn", "4i", 0.4668, 0, 0.7644]], "relaxed_in": "r²SCAN", "starting_structure": "a calculated one from the Alexandria database"}, "ground_state": {"method": "r²SCAN", "program": "our DFT code", "energy_above_hull_meV_per_atom": 29, "magnetic_order": "none"}, "run_times": {"this_property": ["Our DFT code, r²SCAN single point with Bader charges (14 atoms, 200 k-points): 20 s on 16 vCPUs (AMD EPYC)."]}}